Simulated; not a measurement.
{"formula": "Au2ZnAl", "space_group": "Cm", "property": "Mössbauer parameters", "of": {"nucleus": "197Au"}, "method": {"name": "r²SCAN", "program": "dft", "known_error": "Those of linear gold(I) were 11 to 38% too small, and those of square-planar gold(III) up to 1.9 mm/s off, most of all where the measured one is near zero."}, "notes": ["Spin–orbit coupling is left out, which can move the gradients at and beside Au. In our tests it moved some heavy elements' by next to nothing, and Bi's in Bi₂Se₃ by over half.", "The line was fitted to shifts from −1.47 to +2.45 mm/s, so one outside that range may be further off."], "caution": "The crystal's structure or ground state is in some doubt; see the notes after the results.", "values": {"sites": {"Au1": {"isomer_shift_mm_per_s": null, "quadrupole_splitting_mm_per_s": -2.03, "Vzz_1e21_V_per_m2": -18.7, "asymmetry": 0.37, "Vzz_axis": "towards a neighbouring Al"}, "Au2": {"isomer_shift_mm_per_s": null, "quadrupole_splitting_mm_per_s": -2.14, "Vzz_1e21_V_per_m2": -19.6, "asymmetry": 0.42, "Vzz_axis": "at 14° to its shortest bond (to Zn)"}}}, "structure": {"cell": {"a": 9.097, "b": 3.325, "c": 4.4, "beta": 104.63}, "sites": [["Au", "2a", 0, 0, 0], ["Au", "2a", 0.2354, 0, 0.6451], ["Zn", "2a", 0.4927, 0, 0.4886], ["Al", "2a", 0.7384, 0, 0.1532]], "relaxed_in": "r²SCAN", "starting_structure": "a calculated one from the Alexandria database"}, "ground_state": {"method": "r²SCAN", "program": "dft", "energy_above_hull_meV_per_atom": 39, "magnetic_order": "none"}, "notes_on_the_results": {"notes": ["The parameters are for atoms at rest. Velocities are for the γ ray of 77.3 keV. The splitting has the sign of eQVzz, for the ground level's tabulated quadrupole moment Q of +547 mb (Stone, IAEA, INDC(NDS)-0833, 2021). A site's number counts its element's sites in the structure's order.", "At Au1 the isomer shift comes out as +2.75 mm/s.", "At Au2 the isomer shift comes out as +2.83 mm/s.", "By Löwdin's projections in the DFT code, Au1's d orbitals hold 9.68 electrons, and dxy + dx²−y² − (dxz + dyz)/2 − dz² is +0.04, with z along the axis of Vzz; Au2's d orbitals hold 9.67 electrons, and dxy + dx²−y² − (dxz + dyz)/2 − dz² is +0.01, with z along the axis of Vzz. These counts move charge from anions to cations, so they compare only between sites with like neighbours, and to about 0.03 electron. A positive imbalance makes Vzz more positive, but uneven p orbitals, which aren't counted, often outweigh it.", "The isomer shift is against a source in Pt, from the density at the nucleus by a straight line that is fitted to the measured shifts of 12 sites. It misses those by nearly a fifth of their range, so the shift isn't given as a value.", "The remaining notes are on the crystal's structure and ground state.", "Another structure of this formula, one from Alexandria in space group P4mm, lies 27 meV per atom below the crystal."]}, "run_times": {"this_property": ["r²SCAN single point with electric field gradients (4 atoms, 16,000 k-points): 64 s on 16 vCPUs (Intel Xeon).", "r²SCAN single point with electric field gradients on a coarser k-mesh as a check (4 atoms, 6,480 k-points): 60 s on 4 vCPUs (Intel Xeon).", "r²SCAN single point (4 atoms, 3,120 k-points): 23 s on 16 vCPUs (Intel Xeon).", "Together these used 27 vCPU-minutes."]}}